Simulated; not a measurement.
{"formula": "BiInSn2Se5", "space_group": "Cmc2_1", "property": "Bader charges", "method": {"name": "r²SCAN+rVV10, with Bader's analysis of the density", "program": "our DFT code", "known_error": "In our tests on over 100 crystals, our DFT code's and VASP's mean charges of an element differed by 0.01 e in the median, and by about 0.3 e at most, in perchlorates, where our DFT code's match a calculation with all the electrons."}, "notes": ["Sites are numbered by element in the order of the structure's list, and are given only where an element's atoms differ by 0.05 e or more.", "A Bader charge is not an oxidation state: in a salt it's usually smaller, and in an alloy it also counts how the atoms share the space.", "Our own script averages the atoms' charges, and gives any maximum of the density on a bond between two like atoms of a non-metal or metalloid to those atoms.", "The values leave out spin–orbit coupling.", "The remaining notes are on the crystal's structure and ground state.", "Without spin–orbit coupling, the gap in r²SCAN+rVV10 of a compound of Pb, Bi or Po can be far wider than the real one, as it is in PbTe and Bi₂Te₃.", "With spin–orbit coupling a gap in r²SCAN+rVV10 is usually too narrow, so it needn't be nearer the real one than the gap without."], "caution": "The crystal's structure or ground state is in some doubt; see the notes after the results.", "structure": {"cell": {"a": 4.088, "b": 18.462, "c": 13.318}, "sites": [["Bi", "4a", 0, 0.2007, 0], ["In", "4a", 0, 0.4545, 0.4041], ["Sn", "4a", 0, 0.1284, 0.2946], ["Sn", "4a", 0, 0.1374, 0.6451], ["Se", "4a", 0, 0.0351, 0.0236], ["Se", "4a", 0, 0.2902, 0.6595], ["Se", "4a", 0, 0.3172, 0.3458], ["Se", "4a", 0, 0.3547, 0.9999], ["Se", "4a", 0, 0.4714, 0.7431]], "relaxed_in": "r²SCAN+rVV10", "starting_structure": "a calculated one from the Alexandria database"}, "values": {"mean_charges_e": {"Bi": 1.14, "In": 1.09, "Sn": 0.93, "Se": -0.82}, "charges_of_unlike_sites_e": {"Se1": -0.78, "Se2": -0.85, "Se3": -0.82, "Se4": -0.85, "Se5": -0.79}, "mean_basin_volumes_Å3": {"Bi": 23.3, "In": 19.6, "Sn": 26.0, "Se": 31.3}}, "ground_state": {"method": "r²SCAN+rVV10", "program": "our DFT code", "energy_above_hull_meV_per_atom": 29, "magnetic_order": "none"}, "notes_on_the_results": {"notes": ["The remaining notes are on the crystal's structure and ground state.", "The ground state's band edges weren't searched for again with spin–orbit coupling, so its gap with that may be too wide."]}, "run_times": {"this_property": ["Our DFT code, r²SCAN+rVV10 single point with Bader charges (18 atoms, 80 k-points): 29 s on 16 vCPUs (AMD EPYC)."]}}